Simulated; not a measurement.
{"formula": "MnCr2AsO8", "space_group": "Cmmm", "property": "magnetic ground state among collinear orders", "method": {"name": "r²SCAN+U (U = 1.7 eV on Mn and 1 eV on Cr)", "program": "dft", "known_error": "On oxides and halides with a U in our tests, it told rightly whether a magnet has a net moment or is an antiferromagnet in 158 of 184, missed measured ordered moments by 0.3 μB on average, and gave an order to 10 of 11 that really have none. Its competing phases and elements may have used any of our builds. Put on one zero, their energies agreed within 0.13 meV per atom in nine of ten, but about one magnetic run in fifty ended in another state."}, "notes": ["The moments are spins alone, and a site's is that within a sphere whose radius is about 0.4 of its atom's shortest bond.", "A label such as O1 counts that element's sites, in the structure's order.", "The polarisation is averaged over about 0.1 eV."], "caution": "Some of these results are doubtful; see the notes after them.", "structure": {"cell": {"a": 6.2, "b": 6.302, "c": 5.788}, "sites": [["Mn", "2a", 0, 0, 0], ["Cr", "4l", 0, 0.5, 0.2483], ["As", "2d", 0, 0, 0.5], ["O", "4g", 0.3015, 0, 0], ["O", "4h", 0.2945, 0, 0.5], ["O", "8n", 0, 0.1889, 0.2572]], "relaxed_in": "r²SCAN+U (U = 1.7 eV on Mn and 1 eV on Cr)", "starting_structure": "a calculated one from the Alexandria database"}, "values": {"magnetic_order": "ferrimagnetic", "kind_of_order_is_decided_in_this_method": true, "net_moment_μB_per_formula_unit": 2.0, "magnetisation_T": 0.21, "site_moments_μB": {"Mn": -2.44, "Cr": 2.1, "O1": -0.1, "O2": -0.03}, "spin_polarisation_at_fermi_level_percent": 100, "whole_band_gap_of_the_insulating_spin_eV": 1.78, "list_of_orders": [{"order": "the ground state's order (spins opposed in none of the Cr–Cr pairs at 2.89 Å, none at 2.91 Å, all of the Cr–Mn pairs at 3.42 Å and all at 3.47 Å)", "energy_meV_per_magnetic_atom": -1.6}, {"order": "parallel spins", "energy_meV_per_magnetic_atom": 0}, {"order": "spins opposed in none of the Cr–Cr pairs at 2.89 Å, all at 2.91 Å, all of the Cr–Mn pairs at 3.42 Å and all at 3.47 Å", "energy_meV_per_magnetic_atom": 9.2}, {"order": "spins opposed in all of the Cr–Cr pairs at 2.89 Å, none at 2.91 Å, half of the Cr–Mn pairs at 3.42 Å and half at 3.47 Å", "energy_meV_per_magnetic_atom": 58}]}, "ground_state": {"method": "r²SCAN+U", "program": "dft", "energy_above_hull_meV_per_atom": 13}, "notes_on_the_results": {"notes": ["By their coarse meshes of k-points, the list's energies can be several meV off.", "Spins are parallel out to 2.91 Å, and opposed in all of the Cr–Mn pairs at 3.42 Å and in all at 3.46 Å.", "This is the lowest state found from 15 collinear starts. The list's distances and energies, per Mn or Cr atom, are from rougher runs with fewer k-points, on the structure relaxed from parallel spins. With the two compared states relaxed and with the full k-points, this state lies 4.5 meV per Mn or Cr atom below parallel spins. The list leaves out further states, from +14.1 up.", "The electrons with a U may settle in several states, and this is the lowest that a search found in this cell.", "It is a half-metal, with its gap in the minority spin.", "The crystal comes out as a metal with its U, which suits insulators: a U favours moments, and an order of charges or orbitals that would open a gap can be missed."]}}